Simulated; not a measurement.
{"formula": "ScRu2Bi", "space_group": "Fm-3m", "property": "relaxed structure and formation energy", "method": {"name": "r²SCAN", "program": "dft", "known_error": "On compounds other than oxides and halides in our tests, it missed measured formation enthalpies by 0.06 eV per atom and volumes by 1.6% on average. Its competing phases and elements may have used any of our builds. Put on one zero, their energies agreed within 0.13 meV per atom in nine of ten, but about one magnetic run in fifty ended in another state."}, "notes": ["A learned potential took the relaxation's first steps, and DFT finished it. No distortion of lower symmetry was looked for, except any that an order of spins or orbitals brings, so the crystal may be unstable against one.", "The hull is built from a list of measured and predicted phases of these elements, in the same method. Most of those were relaxed by a learned potential and then loosely by DFT, which in a few left the potential's cell as it was.", "In our tests the cohesive energies of 22 transition metals missed by 0.4 eV per atom on average, and a compound carries its elements' errors in proportion.", "Without spin–orbit coupling, which lowers free atoms of Tl, Pb, Bi and Po, the cohesive energy is too high.", "The formation energy is relative to hcp Sc (ferromagnetic in r²SCAN, unlike the real metal; the moments lower that metal by about 40 meV per Sc atom), hcp Ru and rhombohedral Bi.", "Our list of phases has no other structure of this formula, so none was compared."], "caution": "Some of these results are doubtful; see the notes after them.", "values": {"formation_energy_eV_per_atom": -0.322, "energy_above_hull_meV_per_atom": 103, "cohesive_energy_eV_per_atom": 5.05, "band_gap_eV": 0.0, "states_at_fermi_level_per_eV_per_atom": null, "unenhanced_sommerfeld_coefficient_mJ_per_K2_per_mol_of_atoms": null, "density_g_per_cm3": 11.21, "volume_Å3_per_atom": 16.89, "magnetic_order": "none", "formation_energy_with_spin_orbit_eV_per_atom": -0.268, "band_gap_with_spin_orbit_eV": 0.0, "states_at_fermi_level_with_spin_orbit_per_eV_per_atom": null, "dimensions_of_bonding": 3, "is_polar": false, "nearest_neighbours_Å": {"Ru–Bi": 2.8, "Sc–Ru": 2.8}, "neighbours": {"Sc": "8 Ru at 2.80 Å and 6 Bi at 3.23 Å", "Ru": "4 Bi at 2.80 Å, 4 Sc at 2.80 Å and 6 Ru at 3.23 Å", "Bi": "8 Ru at 2.80 Å and 6 Sc at 3.23 Å"}, "lowest_mixture_of_other_formulas": [{"formula": "ScBi", "space_group": "P6_3/mmc", "share_of_atoms": 0.5, "formation_energy_eV_per_atom": -0.85, "structure_is_from": "our own calculations"}, {"formula": "Ru", "share_of_atoms": 0.5}], "energy_above_that_mixture_meV_per_atom": 103}, "structure": {"cell": {"a": 6.465}, "sites": [["Sc", "4a", 0, 0, 0], ["Ru", "8c", 0.25, 0.25, 0.25], ["Bi", "4b", 0.5, 0.5, 0.5]], "relaxed_in": "r²SCAN", "before_relaxation": {"source": "a calculated one from the Alexandria database", "space_group": "Fm-3m", "cell": {"a": 6.51}, "sites": [["Sc", "4a", 0, 0, 0], ["Ru", "8c", 0.25, 0.25, 0.25], ["Bi", "4b", 0.5, 0.5, 0.5]]}}, "notes_on_the_results": {"notes": ["The values with spin–orbit coupling rest on a further run, with no atom moved. All the others leave it out. In our tests on four compounds of Pb, formation energies lay 0.12 eV per atom below measured enthalpies on average without the coupling, and 0.03 below with it. The states vary steeply with energy near the Fermi level, so their average can be far from the density at that level itself.", "The relaxed crystal is itself among the listed phases, one built by analogy with a form of ScRu₂Sb.", "No lower state came from starting with parallel spins.", "It has no gap, as the valence and conduction bands overlap, by at least 0.10 eV.", "With spin–orbit coupling it has no gap, as the valence and conduction bands overlap by at least 0.08 eV. Without it there is none, as they overlap by at least 0.10 eV. The two overlaps come from different k-points, so a change in them needn't all be the coupling's.", "Its bands, in r²SCAN, touch or overlap only slightly, and that functional can close a real gap.", "No value is given for the states at the Fermi level or the Sommerfeld coefficient, since the states vary too steeply with energy there for an average to describe them."]}, "run_times": {"relaxation_and_ground_state": ["The learned potential PET-MAD, first guess at the structure, which DFT may not use (4 atoms): 13 s on 4 vCPUs (AMD EPYC).", "r²SCAN single point, 4 runs (4 atoms): from 4 s to 5 s (both of those: 8×8×8 k-mesh, spin-polarised, light settings) on 4 vCPUs (AMD EPYC), summing to 19 s.", "r²SCAN relaxation, 2 runs (4 atoms): 8 s (8×8×8 k-mesh, 5 steps) and 8 s (15×15×15 k-mesh, 4 steps) on 4 vCPUs (AMD EPYC).", "r²SCAN single point with band energies, 3 runs (4 atoms, 9×9×9 k-mesh): from 5 s (bands at 11 k-points) to 10 s (bands at 333 k-points) on 4 vCPUs (AMD EPYC), summing to 22 s.", "r²SCAN single point with density of states (4 atoms, 13×13×13 k-mesh): 7 s on 4 vCPUs (AMD EPYC).", "r²SCAN+SOC single point with density of states (4 atoms, 13×13×13 k-mesh): 11 s on 16 vCPUs (AMD EPYC).", "r²SCAN+SOC single point with band energies (4 atoms, 13×13×13 k-mesh, bands at 9 k-points): 14 s on 4 vCPUs (AMD EPYC).", "Together these used 9.0 vCPU-minutes."]}}